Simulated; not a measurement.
{"formula": "Mg5Zn3", "space_group": "I4/mmm", "property": "relaxed structure and formation energy", "method": {"name": "r²SCAN", "program": "dft", "known_error": "On alloys and other crystals with few anions or none in our tests, it missed measured formation enthalpies by 0.05 eV per atom and volumes by 1.5% on average. Its competing phases and elements may have used any of our builds. Put on one zero, their energies agreed within 0.13 meV per atom in nine of ten, but about one magnetic run in fifty ended in another state."}, "notes": ["The hull is built from a list of measured and predicted phases of these elements, in the same method. Most of those were relaxed by a learned potential and then loosely by DFT, which in a few left the potential's cell as it was.", "The states at the Fermi level are averaged over about 0.1 eV.", "A label such as Mg1 counts that element's sites, in the structure's order.", "The formation energy is relative to hcp Mg and hcp Zn."], "structure": {"cell": {"a": 4.377, "c": 15.547}, "sites": [["Mg", "2a", 0, 0, 0], ["Mg", "8g", 0, 0.5, 0.1349], ["Zn", "2b", 0, 0, 0.5], ["Zn", "4e", 0, 0, 0.2478]], "relaxed_in": "r²SCAN", "before_relaxation": {"source": "a calculated one from the Alexandria database", "space_group": "I4/mmm", "cell": {"a": 4.415, "c": 15.782}, "sites": [["Mg", "2a", 0, 0, 0], ["Mg", "8g", 0, 0.5, 0.1342], ["Zn", "2b", 0, 0, 0.5], ["Zn", "4e", 0, 0, 0.2485]]}}, "values": {"formation_energy_eV_per_atom": -0.035, "energy_above_hull_meV_per_atom": 58, "cohesive_energy_eV_per_atom": 1.66, "band_gap_eV": 0.0, "states_at_fermi_level_per_eV_per_atom": 0.31, "unenhanced_sommerfeld_coefficient_mJ_per_K2_per_mol_of_atoms": 0.73, "density_g_per_cm3": 3.54, "volume_Å3_per_atom": 18.61, "magnetic_order": "none", "dimensions_of_bonding": 3, "is_polar": false, "nearest_neighbours_Å": {"Mg–Zn": 2.81, "Mg–Mg": 3.03}, "neighbours": {"Mg1": "8 Mg at 3.03 Å and 4 Zn at 3.09 Å [cuboctahedron]", "Mg2": "6 Zn (2 at 2.81, 2 at 2.85 and 2 at 3.03 Å) and 6 Mg (2 at 3.03 and 4 at 3.09 Å) [cuboctahedron]", "Zn1": "12 Mg (8 at 3.03 and 4 at 3.09 Å) [cuboctahedron]", "Zn2": "8 Mg (4 at 2.81 and 4 at 2.85 Å) and 4 Zn at 3.10 Å [cuboctahedron]"}, "lowest_mixture_of_other_formulas": [{"formula": "MgZn2", "space_group": "P6_3/mmc", "share_of_atoms": 0.562, "formation_energy_eV_per_atom": -0.165, "structure_is_from": "the Materials Project"}, {"formula": "Mg", "share_of_atoms": 0.438}], "energy_above_that_mixture_meV_per_atom": 58}, "notes_on_the_results": {"notes": ["DFT reaches this structure both by itself and after a learned potential has taken the relaxation's first steps. No distortion of lower symmetry was looked for, except any that an order of spins or orbitals brings, so the crystal may be unstable against one.", "Another structure of this formula, one built by analogy with a form of Mg₅Hg₃, in space group P6_3/mcm, lies 26 meV per atom below the crystal. That structure has a formation energy of −0.061 eV per atom and 19.2 Å³ per atom, and is listed with 16 atoms in its primitive cell. On its own mesh of k-points, that structure's gap is zero in r²SCAN.", "No lower state came from starting with parallel spins."]}, "run_times": {"relaxation_and_ground_state": ["The learned potential PET-MAD, first guess at the structure, which DFT may not use (8 atoms): 9 s on 4 vCPUs (Intel Xeon).", "r²SCAN single point, 10 runs (8 atoms): from 7 s (243 k-points, light settings) to 16 s (243 k-points, spin-polarised, light settings) on 4 vCPUs (Intel Xeon), summing to 2.0 min.", "r²SCAN relaxation, 3 runs (8 atoms): from 7 s (100 k-points, 6 steps) to 31 s (243 k-points, 13 steps) on 4 vCPUs (Intel Xeon), summing to 60 s.", "r²SCAN relaxation, 2 runs (8 atoms, 576 k-points): 8 s (5 steps) and 21 s (11 steps) on 16 vCPUs (Intel Xeon).", "r²SCAN single point with band energies (8 atoms, 400 k-points, bands at 172 k-points): 8 s on 16 vCPUs (Intel Xeon).", "Together these used 23 vCPU-minutes."]}}